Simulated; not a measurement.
{"formula": "NbFe2", "space_group": "P6_3/mmc", "property": "a calculation that gave no result", "of": "relaxed structure and ground state", "method": {"name": "BEEF-vdW", "program": "VASP 6.6.1", "in_general": "The crystal is relaxed with density functional theory in VASP, a plane-wave PAW code, using BEEF-vdW, a nonlocal van der Waals functional that was trained on molecules, solids and surfaces, with spin. DFT starts from a learned potential's guess (PET-MAD or PET-OMat) where that lies near the starting structure, and from the starting structure too where the guess goes far. A few collinear magnetic orders are tried wherever a moment survives, and the relaxation keeps the starting symmetry unless such an order lowers it. All this is at 0 K, for perfectly ordered crystals, without zero-point energy, spin–orbit coupling or a Hubbard U. VASP gives the energies, forces and stresses, and our own optimiser moves the atoms and the cell, with the stress corrected for the finite cutoff."}, "notes": ["Its times may leave out other runs that it had begun."], "structure": {"relaxed_in": null, "starting_structure": "a calculated one from the Materials Project", "before_relaxation": {"space_group": "P6_3/mmc", "cell": {"a": 4.777, "c": 8.078}, "sites": [["Nb", "4f", "1/3", "2/3", 0.0669], ["Fe", "2a", 0, 0, 0], ["Fe", "6h", 0.8297, 0.6594, 0.25]]}}, "notes_on_the_results": {"notes": ["The electrons did not reach self-consistency."]}, "run_times": {"this_calculation": ["VASP, BEEF-vdW single point, 31 runs (12 atoms): from 97 s (196 k-points, light settings) to 84 min (196 k-points, spin-polarised, light settings) on 16 vCPUs, summing to 9.5 h.", "VASP, BEEF-vdW single point, 7 runs (24 atoms, spin-polarised, light settings): from 15 min to 39 min (both of those: 96 k-points) on 32 vCPUs, summing to 2.6 h.", "The learned potential PET-OMat, finite-difference Hessian to precondition DFT's relaxation, 7 runs: from 9 s to 12 s (both of those: 12 atoms) on 4 vCPUs (AMD EPYC), summing to 68 s.", "VASP, BEEF-vdW relaxation, 6 runs (12 atoms, 144 k-points, spin-polarised): from 17 min (5 steps) to 97 min (7 steps) on 16 vCPUs, summing to 3.9 h.", "VASP, BEEF-vdW relaxation, with its SCF unconverged, 2 runs (24 atoms, 60 k-points, spin-polarised): 1.8 to 3.0 h each on 32 vCPUs.", "VASP, check of an input that wasn't run, unfinished, 2 runs: 1 to 2 s each on 32 vCPUs.", "VASP, BEEF-vdW single point, with its SCF unconverged, 2 runs (24 atoms, 144 k-points, spin-polarised): 4.3 to 5.0 h each on 32 vCPUs (AMD EPYC).", "Together these used 750 vCPU-hours."]}}